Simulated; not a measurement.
{"material": "amorphous B₅₅H₂₉C₈Si₈ at 1.583 g/cm³", "family": "covalent amorphous films", "design": {"base": "B", "second": "C", "second_percent": 8, "third": "H", "third_percent": 29, "fourth": "Si", "fourth_percent": 8, "packing": 73}, "nominal_atomic_percent": {"B": 55.0, "C": 8.0, "H": 29.0, "Si": 8.0}, "method": "One cell of this glass, which learned potentials quenched from the melt and DFT then relaxed. One cell's values scatter about the glass's. Springs hindered gas molecules from forming while it was hot, and where there is Si they also hinder any O from bonding to C or H. The density is an input. So fast a quench leaves far more dangling bonds than a real film has, and the composition may really crystallise or unmix. VASP then calculated the cells in r²SCAN+rVV10 at one k-point, without spin. A cell counts as relaxed if no force is over 0.15 eV/Å. A learned potential proposes how the ions follow a strain or a field, and directions in which it slides are pinned. That can leave one cell's modulus a fifth too high. The moduli are Voigt's averages, an upper bound. Neighbours are counted within 0.4 Å of the sum of their covalent radii but not across four-membered rings, and their means are over the atoms other than hydrogen. The mean bond length averages each kind of bond's median, and leaves out bonds to hydrogen. The formation energy is from the elements' crystals and molecules, whose runs had their own cutoff and k-meshes, with no correction. The electrons' responses are plain r²SCAN's. The spectrum is of independent electrons on a finer mesh, with the empty bands raised by HSE06's shift. The index is at 633 nm, from ε∞ in a finite field, with that spectrum's dispersion. A defect's absorption can pull a cell's index below √ε∞.", "check_against_measurements": {"summary": "Against measurements on deposited films, at their measured densities, this method's mean error, and its root-mean-square error in a change, were: Young's modulus 15% high and 31% (9 cases, and 4 with no value); index 31% high and 76% (10 cases, and 7 with no value); dielectric constant κ 4% low and 23% (13 cases, and 1 with no value). Over amorphous materials of all sorts, they were 1% high and 2% for 50 bond lengths, and 1% high and 13% for 53 coordination numbers. The index did no better than predicting no change. No formation energy or thermal conductivity was compared.", "properties": {"Young's modulus": {"bar": "missed, with an error in a change of 31%, against a bar of 22% and 143% for predicting no change", "least_change_taken_as_resolved": "37%"}, "dielectric constant κ": {"bar": "missed, with an error in a change of 23%, against a bar of 15% and 40% for predicting no change", "least_change_taken_as_resolved": "27%"}, "mean bond length": {"bar": "missed, with an error in a change of 2.7% among films, against a bar of 2% and 22% for predicting no change", "least_change_taken_as_resolved": "4%"}, "mean coordination number": {"bar": "missed, with an error in a change of 13% (15% among films), against a bar of 10% and 69% for predicting no change", "least_change_taken_as_resolved": "17%"}}, "failed": {"refractive index": "an error in a change of 76%, against a bar of 3.5% and 18% for predicting no change"}}, "caution": "Some of these results are doubtful; see the notes after them.", "atoms_in_the_cell": {"B": 68, "C": 10, "H": 36, "Si": 10}, "density_g_per_cm3": 1.583, "youngs_modulus_gpa": 86.003, "mean_coordination": 5.386, "mean_bond_length_angstrom": 1.819, "formation_energy_ev_per_atom": 0.099, "pressure_gpa": -0.53, "bulk_modulus_gpa": 51.867, "shear_modulus_gpa": 35.142, "hse06_gap_between_levels_at_gamma_ev": 1.428, "failures": ["It gave no response to a field. Its ε∞ was very uneven or far too large, as a level in the gap can make it, and is left out."], "structure_from_the_learned_potential": {"cubic_cell_side_angstrom": 10.714, "positions_angstrom": {"B": [[7.486, 8.022, 9.771], [3.154, 7.484, 2.437], [6.401, 6.731, 0.024], [2.485, 5.927, 3.214], [9.784, 6.757, 5.987], [6.049, 8.378, 10.671], [7.048, 10.351, 8.096], [7.314, 5.523, 5.053], [8.462, 9.344, 5.694], [5.378, 5.406, 10.446], [6.078, 9.152, 7.217], [0.098, 6.849, 9.232], [4.134, 4.898, 0.989], [6.704, 9.421, 5.591], [8.122, 4.525, 1.96], [9.105, 5.59, 7.305], [4.259, 6.245, 6.299], [7.425, 8.647, 8.236], [5.259, 4.087, 9.17], [10.354, 5.644, 4.535], [9.499, 5.851, 8.924], [7.476, 6.31, 1.426], [1.777, 7.506, 3.534], [0.069, 6.087, 1.564], [1.488, 6.05, 0.501], [8.748, 9.402, 7.399], [7.367, 3.213, 0.687], [2.934, 4.322, 2.058], [10.646, 0.284, 5.042], [8.236, 8.013, 1.715], [8.156, 6.542, 10.556], [7.524, 9.078, 0.545], [2.506, 7.532, 0.742], [9.871, 9.428, 4.75], [10.56, 3.992, 5.204], [7.456, 8.161, 6.591], [8.128, 0.142, 6.515], [0.21, 5.438, 6.17], [8.973, 3.919, 0.492], [0.001, 8.951, 9.11], [1.487, 5.092, 1.99], [7.834, 3.95, 9.81], [9.486, 1.245, 6.109], [8.435, 3.842, 7.217], [0.303, 0.402, 6.773], [1.555, 6.189, 6.97], [9.538, 0.333, 7.683], [0.742, 7.618, 0.803], [0.714, 6.048, 3.28], [10.12, 4.102, 6.924], [7.365, 5.133, 6.75], [8.914, 8.126, 0.04], [0.565, 9.556, 5.937], [1.747, 8.502, 2.037], [8.053, 6.625, 6.191], [9.202, 5.592, 1.037], [10.51, 9.555, 7.593], [8.771, 6.461, 4.563], [8.883, 0.16, 4.855], [6.528, 7.845, 1.541], [4.484, 3.729, 2.378], [9.969, 8.452, 6.233], [9.258, 2.961, 5.94], [6.361, 0.075, 6.623], [2.968, 6.028, 1.509], [7.562, 3.751, 5.65], [1.852, 5.474, 9.682], [0.339, 7.566, 2.515]], "C": [[4.114, 0.16, 3.447], [8.123, 3.059, 8.558], [1.3, 6.227, 8.481], [2.868, 7.046, 6.534], [10.508, 8.17, 10.294], [3.35, 3.168, 5.16], [10.203, 0.712, 1.421], [8.872, 5.178, 10.122], [6.349, 4.026, 10.297], [2.368, 0.908, 10.049]], "H": [[2.085, 10.595, 10.291], [9.945, 0.711, 0.362], [0.737, 3.361, 4.745], [2.786, 2.46, 4.55], [2.732, 3.438, 6.007], [1.469, 1.462, 9.766], [7.236, 2.07, 0.972], [3.078, 0.908, 9.222], [4.686, 2.554, 2.294], [1.795, 9.685, 2.068], [9.943, 3.245, 0.532], [3.174, 0.662, 3.225], [1.209, 1.051, 7.193], [3.922, 10.043, 4.132], [4.546, 10.501, 2.518], [4.814, 0.835, 3.932], [7.568, 10.255, 0.712], [5.587, 0.95, 6.41], [9.411, 0.751, 8.78], [3.106, 7.616, 7.443], [4.246, 2.665, 5.532], [8.241, 0.546, 3.927], [10.291, 10.402, 1.78], [3.113, 7.978, 10.537], [0.601, 0.84, 4.232], [4.978, 8.769, 7.482], [6.667, 2.991, 5.443], [9.003, 2.468, 8.785], [2.821, 1.363, 0.218], [0.436, 1.229, 1.574], [5.065, 8.938, 10.333], [6.296, 9.382, 4.459], [9.415, 1.213, 1.982], [7.032, 0.264, 9.103], [2.213, 3.724, 7.579], [7.314, 2.35, 8.402]], "Si": [[5.087, 7.644, 2.896], [5.481, 6.264, 4.695], [3.828, 4.633, 4.112], [1.956, 8.219, 5.366], [0.97, 4.195, 8.23], [9.322, 8.056, 3.35], [3.512, 4.387, 9.882], [6.088, 4.592, 1.509], [8.727, 4.406, 3.975], [5.512, 5.165, 7.538]]}}, "structure_relaxed_by_dft": {"cubic_cell_side_angstrom": 10.714, "positions_angstrom": {"B": [[7.467, 8.065, 9.804], [3.125, 7.479, 2.47], [6.375, 6.696, 0.037], [2.476, 5.956, 3.251], [9.843, 6.742, 6.015], [6.032, 8.351, 0.011], [6.977, 10.363, 8.212], [7.31, 5.547, 5.139], [8.469, 9.301, 5.678], [5.393, 5.343, 10.422], [6.067, 9.192, 7.295], [0.083, 6.957, 9.229], [4.21, 5.024, 0.976], [6.738, 9.571, 5.653], [8.141, 4.493, 1.983], [9.175, 5.56, 7.346], [4.231, 6.258, 6.348], [7.437, 8.699, 8.275], [5.203, 3.937, 9.233], [10.381, 5.608, 4.533], [9.585, 5.879, 8.973], [7.426, 6.229, 1.47], [1.728, 7.504, 3.534], [0.102, 6.077, 1.576], [1.486, 6.098, 0.5], [8.755, 9.343, 7.391], [7.403, 3.175, 0.708], [2.942, 4.2, 1.561], [10.581, 0.284, 4.954], [8.248, 7.929, 1.669], [8.196, 6.572, 10.676], [7.486, 9.091, 0.537], [2.482, 7.559, 0.753], [9.824, 9.396, 4.694], [10.538, 3.956, 5.165], [7.484, 8.182, 6.63], [8.027, 0.13, 6.424], [0.189, 5.38, 6.209], [8.997, 3.889, 0.481], [0.055, 8.996, 9.091], [1.562, 5.093, 1.98], [7.844, 3.958, 9.835], [9.412, 1.237, 6.007], [8.442, 3.832, 7.259], [0.21, 0.433, 6.7], [1.538, 6.181, 7.009], [9.421, 0.287, 7.604], [0.709, 7.633, 0.803], [0.721, 6.024, 3.278], [10.123, 4.015, 6.885], [7.367, 5.156, 6.844], [8.881, 8.192, 0.035], [0.544, 9.595, 5.879], [1.714, 8.503, 2.036], [8.088, 6.634, 6.245], [9.263, 5.527, 1.082], [10.519, 9.573, 7.545], [8.801, 6.461, 4.59], [8.813, 0.114, 4.781], [6.502, 7.738, 1.587], [4.473, 3.871, 2.394], [9.991, 8.456, 6.217], [9.186, 2.945, 5.898], [6.32, 0.134, 6.751], [2.964, 6.041, 1.52], [7.526, 3.787, 5.72], [1.837, 5.49, 9.709], [0.291, 7.564, 2.522]], "C": [[4.155, 0.131, 3.396], [8.185, 3.051, 8.601], [1.302, 6.237, 8.519], [2.814, 7.08, 6.552], [10.491, 8.261, 10.299], [3.383, 3.167, 5.118], [10.213, 0.71, 1.375], [8.915, 5.215, 10.178], [6.358, 3.957, 10.31], [2.476, 0.889, 10.035]], "H": [[2.163, 10.58, 10.259], [9.928, 0.728, 0.321], [0.722, 3.307, 4.737], [2.895, 2.468, 4.432], [2.728, 3.312, 5.969], [1.59, 1.479, 9.779], [7.303, 2.038, 1.043], [3.183, 0.889, 9.203], [4.804, 2.716, 2.277], [1.776, 9.687, 2.091], [9.977, 3.219, 0.517], [3.243, 0.643, 3.091], [1.074, 1.134, 7.129], [3.901, 10.073, 4.131], [4.618, 10.392, 2.515], [4.854, 0.828, 3.859], [7.5, 10.259, 0.764], [5.522, 0.965, 6.463], [9.256, 0.73, 8.681], [3.033, 7.676, 7.453], [4.314, 2.707, 5.462], [8.155, 0.438, 3.846], [10.283, 10.392, 1.719], [3.104, 8.02, 10.566], [0.522, 0.843, 4.134], [4.975, 8.777, 7.528], [6.621, 3.04, 5.499], [9.091, 2.489, 8.822], [2.954, 1.307, 0.21], [0.464, 1.204, 1.507], [5.009, 8.854, 10.409], [6.307, 9.572, 4.538], [9.452, 1.23, 1.956], [7.038, 0.303, 9.197], [2.362, 3.896, 7.515], [7.376, 2.325, 8.475]], "Si": [[5.051, 7.562, 2.916], [5.473, 6.298, 4.809], [3.783, 4.698, 4.108], [1.89, 8.213, 5.353], [1.02, 4.25, 8.026], [9.272, 8.001, 3.329], [3.445, 4.272, 9.988], [6.119, 4.558, 1.495], [8.705, 4.415, 4.015], [5.474, 5.118, 7.651]]}}, "notes_on_the_results": {"known_limit": "A later test found that the cells of amorphous B₅₅H₂₉C₈Si₈ at 1.583 g/cm³ (a packing of 73) have partly unmixed. On average, H is 51% of the atoms in a cell's richer half and 11% in the other, where a random mix would give about 36% and 22%. The means over the cells may therefore depend on their size, and needn't be a uniform film's. "}, "run_times": ["melt and quenches on learned NEPs in LAMMPS, and an anneal on PET-MAD-S 1.6, 6 runs (124 to 128 atoms): 5,972 to 10,881 s each on 4 vCPUs (AMD EPYC).", "r²SCAN+rVV10 relaxation in VASP, 6 runs (124 to 128 atoms): 672 to 1,252 s each on 16 vCPUs (AMD EPYC).", "r²SCAN response to a field in VASP, 4 runs (124 to 128 atoms): 1,048 to 1,796 s each on 16 vCPUs (AMD EPYC).", "r²SCAN+rVV10 force constants in VASP, 4 runs (124 to 128 atoms): 507 to 920 s each on 16 vCPUs (AMD EPYC, Intel Xeon).", "r²SCAN+rVV10 elastic constants in VASP, 5 runs (124 to 128 atoms): 1,215 to 2,765 s each on 16 vCPUs (AMD EPYC).", "HSE06 levels in VASP, 4 runs (124 to 128 atoms): 79 to 291 s each on 16 vCPUs (AMD EPYC, Intel Xeon).", "r²SCAN optical spectrum in VASP, 4 runs (124 to 128 atoms): 340 to 555 s each on 16 vCPUs (AMD EPYC).", "r²SCAN+rVV10 elastic constants in VASP, with no result: 505 s on 16 vCPUs (AMD EPYC)."]}